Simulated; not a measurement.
{"material": "AlN with B on 8.33% of the cation sites, with the dopants in quasi-random arrangement 2, stress-free", "series": ["AlN with 4 B on cation sites, in a cell of 48 formula units, stress-free: the dopants' arrangement changes", "AlN with 4 X on cation sites, in a cell of 48 formula units, with the dopants in quasi-random arrangement 2, stress-free: the element X changes", "AlN with n B on cation sites, in a cell of 48 formula units, with the dopants in quasi-random arrangement 2, stress-free: the number n changes"], "method": "Plane-wave PAW DFT in our DFT code, with static nuclei, in a neutral periodic cell of 48 formula units, Al44B4N48. Structures were searched with the learned potential PET-MAD, which also proposed the steps, and relaxed on r²SCAN+rVV10's forces at the k-point (¼, ¼, ¼). Values in r²SCAN, PBEsol and LDA are each relaxed again in that functional, on its own lattice, and HSE06's are single points on the r²SCAN+rVV10 structures. Energies, gaps and charges are taken on four k-points that include Γ, after a search for lower electronic states, which also tries spin in the main method, and in the others if the gap is narrow. A gap is between the last filled and the first empty level there, a defect's included. The smooth cutoff is centred at 570 eV, or 510 eV in HSE06. The cell's size and c/a are free, and it keeps its hexagonal or cubic shape. The cations are in one fixed quasi-random arrangement. Coordinations are Hoppe's effective ones, with their weighted bond lengths. The layered structure is the wurtzite's own cell, relaxed with each column's mean buckling held at zero, so it needn't be a minimum. Rock salt and zinc blende have a quasi-random arrangement of their own. Two cells' levels are lined up by the mean electrostatic potential at their N atoms. There is no vibrational, surface or interface energy.", "known_errors": ["The checks against measurements give mean differences, for r²SCAN+rVV10 unless another method is named. Our marks were set beforehand. A value's is in brackets, and changes between compositions or stresses have to be within 50% of their size, with 80% going the right way.", "The lattice constant a, against AlScN and GaScN films: 0.8% off on 13 values (mark 1%); the changes are 31% off; 9 of 9 go the right way. This met our marks.", "The ratio c/a, against AlScN, AlBN, GaScN and ZnMgO films: 0.9% off on 20 values (mark 1.5%); the changes are 33% off; 12 of 12 go the right way. This met our marks.", "The HSE06 gap, against AlScN, AlBN, AlYN and ZnMgO films: 12% off on 13 values (mark 10%); the changes are 39% off; 7 of 8 go the right way. This missed our marks.", "The dopant's share past which rock salt is lower than wurtzite, against where it first appears in films: 33% off on 4 values (mark 25%). This missed our marks. It's 49% against 35 to 40% in AlScN, 37% against 58% in ZnMgO, and 19% against 30% in AlCrN.", "Other dopants weren't checked, nor the effects of vacancies or strain.", "VASP's r²SCAN+rVV10 differs by 1% on 7 energies (of 339 meV per formula unit on average).", "In undoped crystals, on 33 energies (of 350 meV per formula unit on average), the differences from the RPA are 3% for r²SCAN+rVV10, 5% for r²SCAN, 9% for PBEsol, 6% for LDA and 4% for HSE06.", "A doped cell's stress-free phases are searched twice, the second time harder. So a lower form may remain.", "Another quasi-random arrangement of the dopants changed 36 energies between phases by 5% on average, and 27 meV per formula unit at most."], "energy_over_the_wurtzite_phase_meV_per_formula_unit": {"layered hexagonal (held flat)": {"r²SCAN+rVV10": 282.5, "r²SCAN": 289.6, "PBEsol": 254.0, "LDA": 256.0, "HSE06": 282.8, "methods_agree_on_the_sign": "yes"}, "rock salt": {"r²SCAN+rVV10": 378.7, "r²SCAN": 411.7, "PBEsol": 299.8, "LDA": 292.7, "HSE06": 371.9, "methods_agree_on_the_sign": "yes"}, "zinc blende": {"r²SCAN+rVV10": 42.7, "r²SCAN": 43.1, "PBEsol": 39.8, "LDA": 40.1, "HSE06": 46.8, "methods_agree_on_the_sign": "yes"}}, "lowest_of_these": {"r²SCAN+rVV10": "wurtzite", "r²SCAN": "wurtzite", "PBEsol": "wurtzite", "LDA": "wurtzite", "HSE06": "wurtzite"}, "changes": {"from": "AlN with B on 8.33% of the cation sites, stress-free", "the wurtzite phase's own energy, in meV per formula unit": {"r²SCAN+rVV10": 1.7, "r²SCAN": 1.6, "PBEsol": 2.1, "LDA": 2.1, "HSE06": 2.0, "methods_agree_on_the_sign": "too close to tell"}, "the layered hexagonal (held flat) phase's energy over the wurtzite phase's, in meV per formula unit": {"r²SCAN+rVV10": 11.2, "r²SCAN": 11.4, "PBEsol": 10.2, "LDA": 9.9, "HSE06": 11.5, "methods_agree_on_the_sign": "yes"}, "the rock salt phase's energy over the wurtzite phase's, in meV per formula unit": {"r²SCAN+rVV10": 1.0, "r²SCAN": 1.1, "PBEsol": 0.5, "LDA": 0.1, "HSE06": 0.4, "methods_agree_on_the_sign": "too close to tell"}, "the zinc blende phase's energy over the wurtzite phase's, in meV per formula unit": {"r²SCAN+rVV10": -1.4, "r²SCAN": -1.3, "PBEsol": -1.8, "LDA": -1.9, "HSE06": -1.7, "methods_agree_on_the_sign": "too close to tell"}, "the wurtzite phase's gap, in eV": {"r²SCAN+rVV10": 0.02, "r²SCAN": 0.02, "PBEsol": 0.03, "LDA": 0.04, "HSE06": 0.03, "methods_agree_on_the_sign": "too close to tell"}, "the wurtzite phase's last filled and first empty levels, in eV": {"HSE06": [-0.01, 0.02]}}, "phases": {"wurtzite": {"search": "PET-MAD relaxed 51 starts, of which 51 kept this phase, and r²SCAN+rVV10 refined 2.", "r²SCAN+rVV10": {"a_A": 3.062, "c_A": 4.906, "c_over_a": 1.602, "mean_u": 0.3813, "least_and_most_buckling_of_a_column_A": [0.53, 0.71], "volume_per_cation_site_A3": 19.91, "by_element": {"Al": {"coordination": 4.0, "bond_A": 1.882, "bader_charge_e": 2.5}, "B": {"coordination": 3.9, "bond_A": 1.662, "bader_charge_e": 2.18}, "N": {"coordination": 3.8, "bond_A": 1.851, "bader_charge_e": -2.47}}}, "r²SCAN": {"a_A": 3.065, "c_A": 4.912}, "PBEsol": {"a_A": 3.07, "c_A": 4.914}, "LDA": {"a_A": 3.046, "c_A": 4.876}, "gap_eV": {"r²SCAN+rVV10": 4.96, "r²SCAN": 4.97, "PBEsol": 4.19, "LDA": 4.49, "HSE06": 5.72}}, "layered hexagonal (held flat)": {"r²SCAN+rVV10": {"a_A": 3.204, "c_A": 4.278, "c_over_a": 1.335, "mean_u": 0.5, "least_and_most_buckling_of_a_column_A": [0.0, 0.0], "volume_per_cation_site_A3": 19.01, "by_element": {"Al": {"coordination": 4.3, "bond_A": 1.92, "bader_charge_e": 2.52}, "B": {"coordination": 2.9, "bond_A": 1.564, "bader_charge_e": 2.23}, "N": {"coordination": 3.7, "bond_A": 1.85, "bader_charge_e": -2.5}}}, "r²SCAN": {"a_A": 3.205, "c_A": 4.293}, "PBEsol": {"a_A": 3.217, "c_A": 4.272}, "LDA": {"a_A": 3.194, "c_A": 4.223}, "gap_eV": {"r²SCAN+rVV10": 3.62, "r²SCAN": 3.64, "PBEsol": 2.95, "LDA": 3.17, "HSE06": 4.35}, "last_filled_and_first_empty_levels'_shifts_from_the_wurtzite_phase_eV": {"HSE06": [1.37, 0.01]}}, "rock salt": {"search": "PET-MAD relaxed 59 starts, of which 59 kept this phase, and r²SCAN+rVV10 refined 2.", "r²SCAN+rVV10": {"a_A": 4.041, "volume_per_cation_site_A3": 16.5, "by_element": {"Al": {"coordination": 5.8, "bond_A": 2.011, "bader_charge_e": 2.54}, "B": {"coordination": 3.0, "bond_A": 1.498, "bader_charge_e": 2.26}, "N": {"coordination": 4.5, "bond_A": 1.883, "bader_charge_e": -2.52}}}, "r²SCAN": {"a_A": 4.047}, "PBEsol": {"a_A": 4.051}, "LDA": {"a_A": 4.016}, "gap_eV": {"r²SCAN+rVV10": 3.91, "r²SCAN": 3.95, "PBEsol": 3.2, "LDA": 3.2, "HSE06": 4.66}, "last_filled_and_first_empty_levels'_shifts_from_the_wurtzite_phase_eV": {"HSE06": [0.81, -0.25]}}, "zinc blende": {"search": "PET-MAD relaxed 51 starts, of which 51 kept this phase, and r²SCAN+rVV10 refined 2.", "r²SCAN+rVV10": {"a_A": 4.306, "volume_per_cation_site_A3": 19.96, "by_element": {"Al": {"coordination": 4.0, "bond_A": 1.884, "bader_charge_e": 2.49}, "B": {"coordination": 3.9, "bond_A": 1.664, "bader_charge_e": 2.17}, "N": {"coordination": 3.8, "bond_A": 1.853, "bader_charge_e": -2.46}}}, "r²SCAN": {"a_A": 4.311}, "PBEsol": {"a_A": 4.315}, "LDA": {"a_A": 4.282}, "gap_eV": {"r²SCAN+rVV10": 3.77, "r²SCAN": 3.81, "PBEsol": 3.07, "LDA": 3.13, "HSE06": 4.42}, "last_filled_and_first_empty_levels'_shifts_from_the_wurtzite_phase_eV": {"HSE06": [-0.11, -1.42]}}}, "r²SCAN+rVV10_structure_of_the_wurtzite_phase": {"cell_A": [[9.185, 0.0, 0.0], [0.0, 10.606, 0.0], [0.0, 0.0, 9.812]], "fractional_positions": {"Al": "0.0017 0.0010 0.0009; 0.1730 0.2540 0.0001; 0.9993 0.1677 0.2501; 0.1732 0.4175 0.2435; 0.0000 0.0000 0.5003; 0.1672 0.2522 0.5009; 0.9970 0.1669 0.7508; 0.1730 0.4199 0.7545; 0.0030 0.5016 0.0006; 0.1726 0.7444 0.0002; 0.9993 0.6665 0.2513; 0.1680 0.9154 0.2504; 0.0001 0.4983 0.5001; 0.1698 0.7473 0.4997; 0.9980 0.6660 0.7499; 0.1675 0.9144 0.7507; 0.3350 0.9941 0.0015; 0.4977 0.2561 0.9989; 0.3363 0.1721 0.2508; 0.3345 0.9996 0.4997; 0.5031 0.2520 0.4983; 0.3397 0.1655 0.7503; 0.5001 0.4154 0.7522; 0.3397 0.6615 0.2371; 0.5009 0.9159 0.2443; 0.3361 0.4999 0.4915; 0.4990 0.7499 0.4984; 0.3398 0.6624 0.7579; 0.5001 0.9161 0.7545; 0.6619 0.9984 0.9940; 0.8295 0.2503 0.9940; 0.6644 0.1720 0.2487; 0.8284 0.4144 0.2496; 0.6642 0.0042 0.5045; 0.8286 0.2479 0.5053; 0.8267 0.4143 0.7506; 0.6534 0.5032 0.0051; 0.8283 0.7519 0.0007; 0.6610 0.6636 0.2454; 0.8297 0.9183 0.2498; 0.6626 0.4998 0.4932; 0.8305 0.7505 0.5004; 0.6616 0.6683 0.7542; 0.8308 0.9227 0.7511", "B": "0.5013 0.4154 0.2460; 0.3465 0.4987 0.0076; 0.5021 0.7447 0.0061; 0.6639 0.1679 0.7540", "N": "0.9999 0.9994 0.1927; 0.1671 0.2499 0.1907; 0.9987 0.1684 0.4438; 0.1676 0.4179 0.4362; 0.0011 0.9998 0.6918; 0.1685 0.2518 0.6942; 0.0028 0.1708 0.9415; 0.1889 0.4299 0.9502; 0.9985 0.4993 0.1917; 0.1682 0.7470 0.1908; 0.9989 0.6666 0.4437; 0.1670 0.9155 0.4422; 0.9989 0.4956 0.6939; 0.1705 0.7453 0.6939; 0.9979 0.6678 0.9411; 0.1674 0.9131 0.9421; 0.3343 0.0030 0.1924; 0.5011 0.2688 0.1932; 0.3346 0.1679 0.4433; 0.4983 0.4159 0.4169; 0.3343 0.9989 0.6920; 0.5181 0.2442 0.6957; 0.3368 0.1631 0.9422; 0.4816 0.4258 0.9437; 0.3532 0.4901 0.1773; 0.5014 0.7505 0.1701; 0.3358 0.6662 0.4311; 0.5016 0.9163 0.4380; 0.3378 0.4984 0.6835; 0.4993 0.7517 0.6886; 0.3515 0.6556 0.9555; 0.4975 0.8939 0.9474; 0.6642 0.0053 0.1857; 0.8323 0.2493 0.1860; 0.6660 0.1671 0.4377; 0.8320 0.4147 0.4425; 0.6631 0.0189 0.7006; 0.8139 0.2406 0.7000; 0.6610 0.1679 0.9221; 0.8272 0.4216 0.9429; 0.6478 0.4900 0.1973; 0.8306 0.7488 0.1920; 0.6647 0.6673 0.4368; 0.8302 0.9185 0.4430; 0.6632 0.5016 0.6885; 0.8291 0.7527 0.6935; 0.6479 0.6747 0.9497; 0.8332 0.9190 0.9417"}}, "run_times": ["one phase's search with PET-MAD, and its r²SCAN+rVV10 relaxations in our DFT code (96 atoms): 189 s on 4 vCPUs (AMD EPYC).", "one phase's search with PET-MAD, and its r²SCAN+rVV10 relaxations in our DFT code, 3 runs (96 atoms): 229 to 291 s each on 8 vCPUs (AMD EPYC, Intel Xeon).", "one phase's search with PET-MAD, and its r²SCAN+rVV10 relaxations in our DFT code, 2 runs (96 atoms): 80 to 111 s each on 16 vCPUs (AMD EPYC).", "one route's r²SCAN+rVV10 relaxations and elastic bands in our DFT code, with starts and steps from PET-MAD (96 atoms): 309 s on 16 vCPUs (AMD EPYC).", "r²SCAN+rVV10 single points in our DFT code, with a search for lower electronic states and Bader charges (96 atoms): 157 s on 16 vCPUs (AMD EPYC).", "the phases, bands and saddle relaxed again in r²SCAN, in our DFT code, with steps from PET-MAD (96 atoms): 641 s on 8 vCPUs (AMD EPYC).", "r²SCAN single points in our DFT code, with a search for lower electronic states (96 atoms): 41 s on 16 vCPUs (AMD EPYC).", "the phases, bands and saddle relaxed again in PBEsol, in our DFT code, with steps from PET-MAD (96 atoms): 864 s on 8 vCPUs (AMD EPYC).", "PBEsol single points in our DFT code, with a search for lower electronic states (96 atoms): 33 s on 16 vCPUs (AMD EPYC).", "the phases, bands and saddle relaxed again in LDA, in our DFT code, with steps from PET-MAD (96 atoms): 483 s on 8 vCPUs (AMD EPYC).", "LDA single points in our DFT code, with a search for lower electronic states (96 atoms): 21 s on 16 vCPUs (AMD EPYC).", "HSE06 single points in our DFT code, with a search for lower electronic states (96 atoms): 1,398 s on 16 vCPUs (Intel Xeon)."]}